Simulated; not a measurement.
{"formula": "Hf2ON2", "space_group": "P2_1/m", "property": "relaxed structure and formation energy", "method": {"name": "r²SCAN", "program": "dft", "known_error": "On compounds other than oxides and halides in our tests, it missed measured formation enthalpies by 0.06 eV per atom and volumes by 1.6% on average. Its competing phases and elements may have used any of our builds. Put on one zero, their energies agreed within 0.13 meV per atom in nine of ten, but about one magnetic run in fifty ended in another state."}, "notes": ["A learned potential took the relaxation's first steps, and DFT finished it. No distortion of lower symmetry was looked for, except any that an order of spins or orbitals brings, so the crystal may be unstable against one.", "The values with spin–orbit coupling rest on a further run, with no atom moved. All the others leave it out.", "The hull is built from a list of measured and predicted phases of these elements, in the same method. Most of those were relaxed by a learned potential and then loosely by DFT, which in a few left the potential's cell as it was.", "In our tests the cohesive energies of 22 transition metals missed by 0.4 eV per atom on average, and a compound carries its elements' errors in proportion.", "A label such as Hf1 counts that element's sites, in the structure's order.", "The formation energy is relative to hcp Hf, O₂ molecules and N₂ molecules.", "The gap in r²SCAN is typically 20 to 30% too narrow, by our tests."], "values": {"formation_energy_eV_per_atom": -2.365, "energy_above_hull_meV_per_atom": 105, "cohesive_energy_eV_per_atom": 7.39, "band_gap_eV": 1.58, "gap_is_direct": false, "least_direct_gap_eV": 2.2, "density_g_per_cm3": 10.72, "volume_Å3_per_atom": 12.43, "magnetic_order": "none", "formation_energy_with_spin_orbit_eV_per_atom": -2.361, "band_gap_with_spin_orbit_eV": 1.58, "least_direct_gap_with_spin_orbit_eV": 2.18, "dimensions_of_bonding": 3, "is_polar": false, "nearest_neighbours_Å": {"Hf–O": 1.99, "Hf–N": 2.1}, "neighbours": {"Hf1": "3 O (2 at 1.99 and 1 at 2.20 Å) and 4 N (1 at 2.17, 1 at 2.30 and 2 at 2.62 Å)", "Hf2": "6 N (4 at 2.10 to 2.13 and 2 at 2.44 Å) [HfN₆ octahedron, uneven bonds, angles 81 to 109°]", "O": "3 Hf (2 at 1.99 and 1 at 2.20 Å)", "N1": "4 Hf (2 at 2.10, 1 at 2.17 and 1 at 2.30 Å)", "N2": "6 Hf (2 at 2.12 to 2.13 and 4 at 2.44 to 2.62 Å, the nearest two 175° apart)"}, "shortest_distances_of_other_pairs_Å": {"Hf–Hf": 3.28}, "lowest_mixture_of_other_formulas": [{"formula": "Hf3O3N2", "space_group": "Cmc2_1", "share_of_atoms": 0.533, "formation_energy_eV_per_atom": -2.988, "structure_is_from": "our own calculations"}, {"formula": "Hf3N4", "space_group": "Pnma", "share_of_atoms": 0.467, "formation_energy_eV_per_atom": -1.873, "structure_is_from": "the Materials Project"}], "energy_above_that_mixture_meV_per_atom": 102}, "structure": {"cell": {"a": 4.255, "b": 3.427, "c": 8.664, "beta": 100.37}, "sites": [["Hf", "2e", 0.122, 0.25, 0.1706], ["Hf", "2e", 0.2896, 0.25, 0.6067], ["O", "2e", 0.8151, 0.25, 0.9378], ["N", "2e", 0.6679, 0.25, 0.2508], ["N", "2e", 0.7846, 0.25, 0.5963]], "relaxed_in": "r²SCAN", "before_relaxation": {"source": "a calculated one from the Materials Project", "space_group": "P2_1/m", "cell": {"a": 4.273, "b": 3.437, "c": 8.679, "beta": 100.15}, "sites": [["Hf", "2e", 0.1253, 0.25, 0.1707], ["Hf", "2e", 0.2882, 0.25, 0.6062], ["O", "2e", 0.8123, 0.25, 0.9391], ["N", "2e", 0.6716, 0.25, 0.2511], ["N", "2e", 0.784, 0.25, 0.5972]]}}, "notes_on_the_results": {"notes": ["Through its 3 O and 4 N, Hf1 shares edges with 9 Hf, and corners with 4 Hf. Through its 6 N, Hf2 shares edges with 11 Hf, and corners with 4 Hf (Hf–N–Hf 175 to 176°).", "The crystal lies 105 meV per atom above another structure of this formula, one from the Materials Project in space group P1. That structure has a formation energy of −2.470 eV per atom and 12.7 Å³ per atom, and is listed with 40 atoms in its primitive cell. On its own mesh of k-points, that structure's gap is 2.4 eV in r²SCAN.", "No moments survive from a start with parallel spins.", "The band gap is indirect, from Γ to a point near k = (0, 0.38, 0). The least direct gap lies at a point near k = (0, 0.31, 0). Here k is in the reciprocal axes of the conventional cell."]}, "run_times": {"relaxation_and_ground_state": ["The learned potential PET-MAD, first guess at the structure, which DFT may not use (10 atoms): 18 s on 4 vCPUs (AMD EPYC).", "r²SCAN single point, 3 runs (10 atoms): from 9 s (50 k-points) to 16 s (324 k-points) on 4 vCPUs, summing to 40 s.", "r²SCAN relaxation (10 atoms, 80 k-points, 6 steps): 19 s on 4 vCPUs (Intel Xeon).", "r²SCAN single point with band energies, 2 runs (10 atoms, 80 k-points): 8 s (bands at 30 k-points) and 18 s (bands at 150 k-points) on 4 vCPUs (AMD EPYC).", "r²SCAN+SOC single point with band energies (10 atoms, 50 k-points, bands at 15 k-points): 9 s on 16 vCPUs (AMD EPYC).", "Together these used 9.3 vCPU-minutes."]}}